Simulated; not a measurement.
{"formula": "MgTiO3", "space_group": "I4/mcm", "property": "spin–orbit splittings at the band edges", "method": {"name": "r²SCAN with spin–orbit coupling", "program": "dft", "known_error": "In our tests on 11 semiconductors with no atom heavier than tellurium, r²SCAN's split-off energies were typically 5% under the measured ones (in Carrier and Wei, arXiv:cond-mat/0403409), while its gaps are usually too narrow, and its spin splittings have had only one test against measurement (Sakano et al., arXiv:1205.3005)."}, "notes": ["The bands, and so the gap, were made self-consistent with spin–orbit coupling, with no atom moved.", "The crystal has an inversion, which with time reversal keeps every level twofold, so no band's spins are split.", "Coordinates of k are in the reciprocal axes of the conventional cell.", "The remaining notes are on the crystal's structure and ground state.", "The gap in r²SCAN is typically 20 to 30% too narrow, by our tests."], "caution": "The crystal's structure or ground state is in some doubt; see the notes after the results.", "values": {"r²SCAN_gap_without_the_coupling_eV": 2.61, "r²SCAN_gap_with_the_coupling_eV": 2.59, "valence_top_at": "Γ", "conduction_bottom_at": "zone-boundary point k = (0.5, 0.5, 0)", "valence_spin_splitting_meV": 0, "valence_spin_splitting_coefficient_α_eV_Å": 0, "conduction_spin_splitting_meV": 0, "conduction_spin_splitting_coefficient_α_eV_Å": 0}, "measured": ["Measured on MgTiO3 (geikielite, R-3): band gap 3.7 eV."], "structure": {"cell": {"a": 5.263, "c": 7.495}, "sites": [["Mg", "4b", 0, 0.5, 0.25], ["Ti", "4c", 0, 0, 0], ["O", "4a", 0, 0, 0.25], ["O", "8h", 0.1677, 0.6677, 0]], "relaxed_in": "r²SCAN", "starting_structure": "a guess, made by putting other elements into another crystal's structure, and relaxing or resizing it with learned potentials"}, "ground_state": {"method": "r²SCAN", "program": "dft", "energy_above_hull_meV_per_atom": 271, "magnetic_order": "none"}, "notes_on_the_results": {"notes": ["Without the coupling, neither edge is a threefold level that lies clear of the other bands, so no split-off energy is given.", "The remaining notes are on the crystal's structure and ground state.", "The crystal lies 271 meV per atom above another structure of this formula, a measured one (COD 9003758) in space group R-3."]}, "run_times": {"this_property": ["r²SCAN+SOC single point with band energies (10 atoms, 5×5×5 k-mesh, with a search for the band edges over many further k-points): 8 s on 16 vCPUs (AMD EPYC)."]}}